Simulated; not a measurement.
{"formula": "V3InSb5", "space_group": "P6/mmm", "property": "relaxed structure and formation energy", "method": {"name": "r²SCAN+rVV10", "program": "dft"}, "notes": ["A learned potential took the relaxation's first steps, and DFT finished it. No distortion of lower symmetry was looked for, except any that an order of spins or orbitals brings, so the crystal may be unstable against one.", "The values with spin–orbit coupling rest on a further run, with no atom moved and the spins started along c. All the others leave it out.", "The hull is built from a list of measured and predicted phases of these elements, in the same method. Most of those were relaxed by a learned potential and then loosely by DFT, which in a few left the potential's cell as it was.", "In our tests the cohesive energies of 22 transition metals missed by 0.4 eV per atom on average, and a compound carries its elements' errors in proportion.", "The states at the Fermi level are averaged over about 0.1 eV.", "A label such as Sb1 counts that element's sites, in the structure's order.", "The formation energy is relative to bcc V, fcc In and rhombohedral Sb.", "Our list of phases has no other structure of this formula, so none was compared.", "A non-collinear magnetic order, of which none was calculated, may be lower.", "r²SCAN+rVV10 can give a metal moments that are too large, or that the real one lacks, and can choose the wrong order."], "caution": "Some of these results are doubtful; see the notes after them.", "structure": {"cell": {"a": 5.415, "c": 8.583}, "sites": [["V", "3f", 0.5, 0, 0], ["In", "1b", 0, 0, 0.5], ["Sb", "1a", 0, 0, 0], ["Sb", "4h", "1/3", "2/3", 0.2686]], "relaxed_in": "r²SCAN+rVV10", "before_relaxation": {"source": "a calculated one from the Open Quantum Materials Database", "space_group": "P6/mmm", "cell": {"a": 5.437, "c": 8.606}, "sites": [["V", "3f", 0.5, 0, 0], ["In", "1b", 0, 0, 0.5], ["Sb", "1a", 0, 0, 0], ["Sb", "4h", "1/3", "2/3", 0.268]]}}, "values": {"formation_energy_eV_per_atom": -0.091, "energy_above_hull_meV_per_atom": 153, "cohesive_energy_eV_per_atom": 3.58, "band_gap_eV": 0.0, "states_at_fermi_level_per_eV_per_atom": 0.53, "unenhanced_sommerfeld_coefficient_mJ_per_K2_per_mol_of_atoms": 1.25, "density_g_per_cm3": 6.68, "volume_Å3_per_atom": 24.21, "magnetic_order": "ferrimagnetic", "kind_of_order_is_decided_in_this_method": false, "net_moment_μB_per_formula_unit": 0.48, "formation_energy_with_spin_orbit_eV_per_atom": -0.09, "band_gap_with_spin_orbit_eV": 0.0, "states_at_fermi_level_with_spin_orbit_per_eV_per_atom": 0.51, "dimensions_of_bonding": 3, "is_polar": false, "nearest_neighbours_Å": {"V–Sb": 2.71, "V–V": 2.71, "In–Sb": 3.7}, "neighbours": {"V": "4 V at 2.71 Å and 6 Sb (2 at 2.71 and 4 at 2.79 Å)", "In": "12 Sb at 3.70 Å", "Sb1": "6 V at 2.71 Å", "Sb2": "3 V at 2.79 Å, 3 Sb at 3.13 Å and 3 In at 3.70 Å"}, "lowest_mixture_of_other_formulas": [{"formula": "V3Sb4", "space_group": "C2/m", "share_of_atoms": 0.778, "formation_energy_eV_per_atom": -0.257, "structure_is_from": "Alexandria"}, {"formula": "InSb", "space_group": "F-43m", "share_of_atoms": 0.222, "formation_energy_eV_per_atom": -0.201, "structure_is_from": "the Materials Project"}], "energy_above_that_mixture_meV_per_atom": 153}, "notes_on_the_results": {"notes": ["In a separate calculation of its elastic constants at 0 K, a strain lowered the structure's energy, so it came out mechanically unstable. These values are for it undistorted.", "The magnetic order is undecided, since most of the net moment is that of V spins, alone or in chains or layers, on which the other spins' couplings largely cancel, and no order was obtained that differs only in that these alternate.", "In its magnetic order, a distortion strains the crystal by up to 0.4% and shifts atoms by up to 0.01 Å, which is averaged out in the structure that is given."], "on_the_method": {"known_error": "On compounds with a large volume per atom in our tests, it missed measured formation enthalpies by 0.06 eV per atom and volumes by 1.7% on average. Its competing phases and elements may have used any of our builds. Put on one zero, their energies agreed within 0.13 meV per atom in nine of ten, but about one magnetic run in fifty ended in another state."}}, "run_times": {"relaxation_and_ground_state": ["The learned potential PET-OMat, first guess at the structure, which DFT may not use (9 atoms): 8 s on 4 vCPUs (AMD EPYC).", "r²SCAN+rVV10 single point, 4 runs (9 atoms): from 8 s (320 k-points, light settings) to 17 s (320 k-points, spin-polarised, light settings) on 4 vCPUs (AMD EPYC), summing to 58 s.", "r²SCAN+rVV10 single point, 8 runs (spin-polarised, light settings): from 7 s (9 atoms, 384 k-points) to 41 s (18 atoms, 256 k-points) on 16 vCPUs (AMD EPYC), summing to 2.2 min.", "r²SCAN+rVV10 relaxation, 6 runs (9 atoms, spin-polarised): from 14 s (486 k-points, 3 steps) to 26 s (245 k-points, 6 steps) on 16 vCPUs (AMD EPYC), summing to 1.8 min.", "r²SCAN+rVV10 single point, 2 runs (9 atoms, 320 k-points, spin-polarised, light settings): 54 to 74 s each on 16 vCPUs (AMD EPYC).", "r²SCAN+rVV10 single point (9 atoms, 75 k-points, spin-polarised): 67 s on 4 vCPUs (AMD EPYC).", "r²SCAN+rVV10 single point with band energies (9 atoms, 500 k-points, bands at 188 k-points, spin-polarised): 30 s on 16 vCPUs (AMD EPYC).", "r²SCAN+rVV10 single point with density of states (9 atoms, 108 k-points, 864-point k-mesh for the density of states, spin-polarised): 19 s on 16 vCPUs (AMD EPYC).", "r²SCAN+rVV10+SOC single point with density of states (9 atoms, 108 k-points, 864-point k-mesh for the density of states): 43 s on 16 vCPUs (AMD EPYC).", "Together these used 2.2 vCPU-hours."]}}